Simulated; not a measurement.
{"formula": "C9H15N5O3", "space_group": "P-1", "property": "band gap", "method": {"name": "HSE06, without phonons or spin–orbit coupling, but for the values that name the coupling", "program": "dft", "known_error": ""}, "notes": ["Coordinates of k are in the reciprocal axes of the conventional cell."], "structure": {"cell": {"a": 7.771, "b": 8.379, "c": 8.881, "alpha": 75.24, "beta": 84.49, "gamma": 65.04}, "sites": [["C", "2i", 0.0653, 0.2533, 0.274], ["C", "2i", 0.1425, 0.8295, 0.158], ["C", "2i", 0.1756, 0.543, 0.1263], ["C", "2i", 0.186, 0.7007, 0.3181], ["C", "2i", 0.2081, 0.3945, 0.4128], ["C", "2i", 0.2273, 0.7012, 0.0496], ["C", "2i", 0.2582, 0.0801, 0.5074], ["C", "2i", 0.3205, 0.2566, 0.6646], ["C", "2i", 0.3339, 0.0852, 0.6485], ["H", "2i", -0.0112, 0.904, 0.1389], ["H", "2i", 0.0035, 0.1567, 0.3231], ["H", "2i", 0.048, 0.6119, 0.756], ["H", "2i", 0.0359, 0.5691, 0.0851], ["H", "2i", 0.0907, 0.7534, 0.4088], ["H", "2i", 0.1476, 0.2166, 0.1719], ["H", "2i", 0.1728, 0.7611, 0.9306], ["H", "2i", 0.2049, 0.9269, 0.144], ["H", "2i", 0.2795, 0.4135, 0.1065], ["H", "2i", 0.3311, 0.6617, 0.3551], ["H", "2i", 0.3542, 0.627, 0.6175], ["H", "2i", 0.3811, 0.6553, 0.0453], ["H", "2i", 0.3734, 0.3924, 0.7989], ["H", "2i", 0.3996, 0.7202, 0.7269], ["H", "2i", 0.4256, 0.159, 0.8837], ["O", "2i", 0.2494, 0.9464, 0.4829], ["O", "2i", 0.3989, 0.6041, 0.7218], ["O", "2i", 0.4827, 0.9163, 0.8769], ["N", "2i", 0.1686, 0.5401, 0.2941], ["N", "2i", 0.1852, 0.2454, 0.3956], ["N", "2i", 0.2645, 0.4033, 0.546], ["N", "2i", 0.3664, 0.2733, 0.7981], ["N", "2i", 0.4124, 0.9245, 0.7508]], "relaxed_in": "r²SCAN+rVV10", "starting_structure": "a measured one from the Crystallography Open Database"}, "values": {"band_gap_eV": 3.04, "gap_type": "direct", "valence_top_at": "zone-boundary point k = (0, 0.5, 0.5)", "conduction_bottom_at": "zone-boundary point k = (0, 0.5, 0.5)", "least_direct_gap_eV": 3.04, "band_gap_with_spin_orbit_eV": 3.04}, "ground_state": {"method": "r²SCAN+rVV10", "program": "dft", "energy_above_hull_meV_per_atom": 216, "band_gap_eV": 1.72, "magnetic_order": "none"}, "notes_on_the_results": {"notes": ["The valence bands are as high at the zone-boundary point k = (0, 0.5, 0), to within 0.01 eV.", "Spin–orbit coupling doesn't change the gap in r²SCAN on this structure, and so is taken not to change HSE06's."]}, "run_times": {"this_property": ["HSE06 single point with band energies (64 atoms, 3×3×3 k-mesh, bands at 7 k-points): 27 s on 32 vCPUs (AMD EPYC).", "r²SCAN single point, 2 runs (64 atoms): 8 s (3×3×3 k-mesh) and 18 s (90 k-points) on 16 vCPUs (AMD EPYC).", "r²SCAN single point with band energies, 3 runs (64 atoms, 3×3×3 k-mesh): from 12 s (bands at 45 k-points) to 27 s (bands at 108 k-points) on 16 vCPUs (AMD EPYC), summing to 55 s.", "r²SCAN+SOC single point with band energies (64 atoms, 3×3×3 k-mesh, with a search for the band edges over many further k-points): 31 s on 16 vCPUs (AMD EPYC).", "Together these used 44 vCPU-minutes.", "Of these, the runs added for a study of the band edges with spin–orbit coupling (methods run: r²SCAN, r²SCAN+SOC) used 30 vCPU-minutes.", "A calculation may also rest on runs that weren't added for it."]}}